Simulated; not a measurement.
{"formula": "Sb5O7I", "space_group": "P2_1/c", "property": "the band gap as a Kohn–Sham gap plus an explicit derivative discontinuity", "method": {"name": "the GLLB-SC potential, starting from the crystal as relaxed in r²SCAN+rVV10", "program": "GPAW 26.7.0", "run_in": "GLLB-SC", "in_general": "Kuisma and colleagues' potential (2010) models exact exchange, and jumps when an electron is added. It runs self-consistently on the ground state's structure, in any antiferromagnetic order, without spin–orbit coupling. Against measured gaps (Tran and Blaha's list, 2017), at measured cells, ours err by 0.35 eV without bias for 29 common s–p semiconductors. They average 0.8 eV too high for 19 wide-gap insulators, and 0.9 too low for four copper(I) compounds. GPAW gives the levels and the discontinuity, and our own scripts find the band edges. Any check in JDFTx uses pseudopotentials from an atomic solver of our own, since it can't read GPAW's files."}, "values": {"band_gap_in_GLLB-SC_in_eV": 4.54, "excess_of_the_least_direct_gap_over_the_band_gap_in_GLLB-SC_in_eV": 0}, "structure": {"cell": {"a": 6.77, "b": 12.652, "c": 13.475, "beta": 121.19}, "sites": [["Sb", "4e", 0.0424, 0.2363, 0.0963], ["Sb", "4e", 0.3268, 0.241, 0.4332], ["Sb", "4e", 0.3263, 0.5506, 0.0814], ["Sb", "4e", 0.3308, 0.548, 0.5721], ["Sb", "4e", 0.3441, 0.7438, 0.2581], ["O", "4e", 0.0189, 0.6116, 0.5025], ["O", "4e", 0.102, 0.6709, 0.0418], ["O", "4e", 0.3383, 0.2479, 0.5869], ["O", "4e", 0.3964, 0.6681, 0.4948], ["O", "4e", 0.4578, 0.633, 0.7147], ["O", "4e", 0.4754, 0.6164, 0.004], ["O", "4e", 0.4804, 0.1383, 0.2766], ["I", "4e", 0.0318, 0.0051, 0.7446]], "relaxed_in": "r²SCAN+rVV10", "starting_structure": "a measured one from the Crystallography Open Database"}, "notes_on_the_results": {"notes": ["Band gap in GLLB-SC, by GPAW, on the structure that r²SCAN+rVV10 gave: 4.54 eV, direct, at Γ.", "The Kohn–Sham levels lie 3.20 eV apart, and the derivative discontinuity raises the empty ones by 1.33 eV.", "Band gap in r²SCAN+rVV10 itself, by our DFT code in the ground state: 2.98 eV, direct, at Γ."]}, "run_times": {"this_calculation": ["GPAW, GLLB-SC ground state and band-edge search (52 atoms, 12 k-points): 4.7 h on 16 vCPUs (AMD EPYC)."]}}